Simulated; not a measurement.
{"formula": "BiBeF5", "space_group": "C2/c", "property": "Bader charges", "method": {"name": "r²SCAN, with Bader's analysis of the density", "program": "our DFT code", "known_error": "In our tests on over 100 crystals, our DFT code's and VASP's mean charges of an element differed by 0.01 e in the median, and by about 0.3 e at most, in perchlorates, where our DFT code's match a calculation with all the electrons."}, "notes": ["Sites are numbered by element in the order of the structure's list, and are given only where an element's atoms differ by 0.05 e or more.", "A Bader charge is not an oxidation state: in a salt it's usually smaller, and in an alloy it also counts how the atoms share the space.", "Our own script averages the atoms' charges, and gives any maximum of the density on a bond between two like atoms of a non-metal or metalloid to those atoms.", "The values leave out spin–orbit coupling.", "The remaining notes are on the crystal's structure and ground state.", "Without spin–orbit coupling, the gap in r²SCAN of a compound of Pb, Bi or Po can be far wider than the real one, as it is in PbTe and Bi₂Te₃.", "With spin–orbit coupling a gap in r²SCAN is usually too narrow, so it needn't be nearer the real one than the gap without."], "values": {"mean_charges_e": {"Bi": 2.33, "Be": 1.79, "F": -0.82}, "charges_of_unlike_sites_e": {"F1": -0.76, "F2": -0.84, "F3": -0.84}, "mean_basin_volumes_Å3": {"Bi": 17.9, "Be": 1.3, "F": 17.8}}, "structure": {"cell": {"a": 8.34, "b": 7.389, "c": 8.183, "beta": 117.33}, "sites": [["Bi", "4c", 0.25, 0.25, 0], ["Be", "4e", 0, 0.1551, 0.25], ["F", "4e", 0, 0.6573, 0.25], ["F", "8f", 0.1044, 0.2738, 0.1752], ["F", "8f", 0.1358, 0.0331, 0.4091]], "relaxed_in": "r²SCAN", "starting_structure": "a calculated one from the Alexandria database"}, "ground_state": {"method": "r²SCAN", "program": "our DFT code", "energy_above_hull_meV_per_atom": 83, "magnetic_order": "none"}, "notes_on_the_results": {"notes": ["The basins leave out 3% of the cell, where the density is under 0.001 electrons per bohr³."]}, "run_times": {"this_property": ["Our DFT code, r²SCAN single point with Bader charges (14 atoms, 180 k-points): 20 s on 4 vCPUs (Intel Xeon)."]}}